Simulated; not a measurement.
{"formula": "Ti2Cu4GaAl", "space_group": "P4/mmm", "property": "optical response and colour of a metal", "method": {"name": "r²SCAN", "program": "dft", "known_error": "In our tests on 21 metals, its reflectance near 633 nm missed the measured one by 4 percentage points in the median, but by 19 to 28 in copper, TiN and AuAl₂, and in an earlier test by 38 in VN."}, "notes": ["The spectrum is that of independent particles, without local fields or spin–orbit coupling. The free electrons' damping isn't calculated, but taken as 0.1 eV. The transitions between bands are smeared by 0.1 eV, and their lifetimes, which would smooth peaks and dips, are left out.", "A reflectance is a flat surface's at normal incidence, and the colour is that of its mirror reflection in daylight. They and ε are means over polarisations. The film is free-standing and has that mean ε, and the sunlight is AM1.5G. The sphere is far smaller than the wavelength, and a value for a range is a mean over photon energy. The dip is the lowest clear local minimum from 390 to 750 nm, and its place is only rough.", "r²SCAN puts the filled d bands of Cu too high, so any transitions from them begin too low, in a true metal by some tenths of an eV.", "The lowest plasmon is taken as the first energy at which ε₁ rises through zero with an ε₂ under 2, or under 5 if that zero is sharp. The strongest peak of energy loss can lie far higher. Over 8 eV ε₁ often grazes zero, so the plasmon can be many eV wide, and another zero could have counted. Its energy hasn't been tested against measurement."], "structure": {"cell": {"a": 4.221, "c": 5.976}, "sites": [["Ti", "1a", 0, 0, 0], ["Ti", "1d", 0.5, 0.5, 0.5], ["Cu", "4i", 0, 0.5, 0.2488], ["Ga", "1b", 0, 0, 0.5], ["Al", "1c", 0.5, 0.5, 0]], "relaxed_in": "r²SCAN", "starting_structure": "a calculated one from the Open Quantum Materials Database"}, "values": {"unscreened_plasma_energy_of_free_electrons_eV": 4.72, "polarisation_of_plasmon_and_onset": "none, as they are those of the mean ε", "lowest_plasmon_eV": 15.29, "interband_onset_eV": null, "reflectance_percent": {"450 nm": 36, "550 nm": 36, "633 nm": 44, "650 nm": 45}, "permittivity_at_633_nm": {"ε1": 1.5, "ε2": 12}, "dip_in_reflectance": {"wavelength_nm": 510, "reflectance_percent": 35}, "interband_ε2": {"0.5 eV": 4.2, "0.75 eV": 13, "1 eV": 18, "1.25 eV": 20, "1.5 eV": 20, "2 eV": 12, "3 eV": 10, "5 eV": 13}, "colour_CIELAB": {"L*": 68, "a*": 6, "b*": 2, "C*": 6}, "sunlight_absorbed_by_an_opaque_piece_percent": 51, "daylight_through_a_10_nm_film_percent": 40, "width_of_hyperbolic_range_eV": 0.0, "absorption_of_a_small_sphere_in_water_um2_per_um3": {"400 to 700 nm": 14, "700 to 1350 nm": 6.8}, "mean_interband_ε2_from_800_to_2500_nm": 16}, "ground_state": {"method": "r²SCAN", "program": "dft", "energy_above_hull_meV_per_atom": 9, "magnetic_order": "none"}, "notes_on_the_results": {"notes": ["The free electrons' plasma energy is 4.72 eV (4.7 across c and 4.8 along c). The mean ε₁ first rises through zero at 0.94 eV, but with an ε₂ of 19 that is too damped to count as a plasmon. The lowest zero that is sharp, or has little loss, is the plasmon at 15.29 eV.", "Up to 8 eV, the mean ε₂ of the transitions between bands has local peaks of 21 at 1.4 eV, 20 at 3.8 eV and 18 at 4.6 eV. It is already over 1 at 0.3 eV, the lowest energy that is looked at, so no onset is given. A clear window, in which it stays under 1 just above the plasmon, is looked for only where the plasmon lies under 5 eV.", "Between 0.5 and 5 eV, a small sphere of it in water absorbs with its most prominent peak at 2.16 eV, where its cross-section for each volume is 16 μm² per μm³ and ε is 2.9 + 10i. By 5 eV that cross-section has risen further, to 41. The sphere's plasmon needs ε₁ near −3.5 and a small ε₂."]}, "run_times": {"this_property": ["r²SCAN single point with independent-particle optics (8 atoms, 500 k-points, 103 bands, k·p interpolation between the k-points): 1.9 min on 4 vCPUs (AMD EPYC)."]}}